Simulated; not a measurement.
{"material": "I4/mmm In(001) on Pnma YCuS₂(100)", "family": "metals on semiconductors and insulators", "design": {"substrate": "YCuS2", "film": "In", "fit": 1}, "method": "One abrupt interface between two stoichiometric slabs in vacuum, at 0 K, with the film strained to the substrate. Indices are on the axes of each space group's standard setting. Each crystal was relaxed beforehand in r²SCAN+rVV10 in VASP. The learned potential PET-MAD ranked its faces and endings, and with D3 chose the arrangement, and but for magnetic metals and some other magnets set the film's thinning and inner displacements and each slab's far face, which DFT holds as they are. r²SCAN+rVV10 in our DFT code (PAW, 480 eV, dipole correction) relaxed up to 6 Å on each side of the interface, and the same atoms of each slab alone, for up to three pairs of endings. The values are those of the pair with the highest work of separation less the cost of its two cuts, which is the potential's less what the bare slabs gain in DFT. Band edges are those of the unstrained bulk crystals in HSE06, plus any spin–orbit shift from r²SCAN in VASP, lined up by the atoms' potentials in each slab's middle, and followed to the interface along any field there.", "check_against_measurements": {"summary": "The barriers were compared with published measurements on 249 pairs, whatever face was measured and with a pair's two barriers related by its measured gap, and were 0.45 eV off for electrons and 0.53 for holes (root mean square), with the largest misses on wide gaps. Their differences between two substrates under one metal beat predicting none, though for electrons only narrowly without the gaps of over 5 eV, but those between two metals on one substrate didn't: they were 0.44 eV off against 0.38, though 70% of those measured at 0.2 eV or more had the right sign. The works were compared with those of 62 pairs, mostly from liquid drops on ceramics or glass and then raised by 28% (the median by which the solid metals' calculated surface energies exceed their liquids' measured surface tensions), and were 0.76 J/m² too high on average, most of all on nitrides, SiC and diamond, and their differences were worse than predicting none (1.04 against 0.54 J/m²). The dipole is unchecked. Where two metals' barriers were calculated to differ by 0.65 eV or more, the measured difference was typically a third of that, so a ranking of metals is the calculation's, and may not hold in real contacts. The 25 electron barriers that were calculated at 0.6 eV or less, with 1.5 eV or more for holes, were 0.5 eV too low on average. About a fifth of the library was added after this comparison: most of its magnets, ordered alloys and semimetals, every crystal of over 24 atoms, and those with Pr, Nd or a noble gas. Eleven electron barriers with those metals, seven of them Cr's, were then 0.77 eV off, or 0.43 without Cr on BN, which was 2.2 eV too low. Three more were stopped unfinished.", "properties": {"electron barrier": {"bar": "missed, with an error in a change of substrate of 0.63 eV, against a bar of 0.40 and 1.31 for predicting no change", "least_change_taken_as_resolved": "0.65 eV"}, "hole barrier": {"bar": "missed, with an error in a change of substrate of 0.80 eV, against a bar of 0.40 and 1.71 for predicting no change", "least_change_taken_as_resolved": "0.8 eV"}}, "failed": {"a barrier's change between two metals on one substrate": "an error of 0.44 eV, against a bar of 0.40 and 0.38 for predicting no change", "work of separation": "an error in a change of 1.04 J/m², against a bar of 0.45 and 0.54 for predicting no change"}}, "warnings": ["Nothing tests how far the two crystals would react in time, or whether this interface could be grown. Other faces, endings or oxygen contents can give very different values."], "caution": "Some of these results are doubtful; see the notes after them.", "substrate": {"formula": "YCuS2", "space_group": "Pnma", "face": "(100)", "cells_in_the_ending": 1, "outer_planes_before_relaxing": "S, Y at 0.9 Å, CuS at 2.2 Å", "on_the_relaxed_bare_face": "each element's outermost atom lies at a depth of 0.0 Å for S, 1.0 Å for Y and 2.1 Å for Cu", "hse06_gap_eV": 2.65, "r2scan_rvv10_gap_without_spin_orbit_coupling_eV": 1.89, "spin_orbit_coupling_included": true, "bare_ionisation_energy_eV": 6.22, "bare_electron_affinity_eV": 3.57}, "film": {"formula": "In", "space_group": "I4/mmm", "face": "(001)", "cells_in_the_ending": 1, "outer_planes_before_relaxing": "In, In at 2.4 Å", "note": "The lattice lengths are the unstrained crystal's, and the bare levels the strained film's.", "bare_work_function_eV": 4.03}, "fit": "7 cells of In(001) on 3 of YCuS₂(100), with [120] along [011], in 73.4 Å² and 107 atoms; the film is strained by +0.5% and −4.5% in the plane and +4.5% along its normal", "values": {"electron_barrier_eV": 0.7, "hole_barrier_eV": 1.95, "work_of_separation_J_per_m2": 0.45, "shortest_distance_across_A": 2.71, "interface_dipole_eV": -0.24}, "standard_errors": {}, "definitions": {"electron_barrier_eV": "The substrate's conduction edge less the Fermi level.", "hole_barrier_eV": "The Fermi level less the substrate's valence edge.", "work_of_separation_J_per_m2": "The energy to part the interface into two relaxed slabs, with the film still strained.", "shortest_distance_across_A": "The shortest distance between an atom of the substrate and one of the film.", "interface_dipole_eV": "How far joining raises the film's levels against the substrate's, from where a common vacuum level puts them."}, "search": ["the learned potential PET-MAD, with D3's dispersion, relaxed 32 placings, and has a work of separation of 0.50 J/m² for this one", "YCuS₂ ends, before relaxing and in one cell of its face, in S, Y at 0.9 Å, CuS at 2.2 Å"], "other_endings": [], "bonding": "shortest distance across 2.71 Å (In–S, the film's atom first); contacts within 1.17 times their covalent radii and 0.7 Å of both atoms' shortest: In–S 2.7 per nm² at 2.71–2.78 Å, In–Y 5.4 per nm² at 3.40–3.61 Å", "structure": {"cell_A": [[3.93, 6.229, 0.0], [-7.86, 6.229, 0.0], [0.0, 0.0, 44.8]], "symbols": "S Y Cu S S Cu Y S S Y Cu S S Cu Y S S Y Cu S S Cu Y S S Y Cu S S Cu Y S S Y Cu S S Cu Y S S Y Cu S S Cu Y S S Y Cu S S Cu Y S S Y Cu S S Cu Y S S Y Cu S S Cu Y S In In In In In In In In In In In In In In In In In In In In In In In In In In In In In In In In In In In", "substrate_atoms": 72, "positions_from_the_learned_potential_A": [[-4.91, 4.71, 6.98], [-2.94, 6.04, 8.04], [-0.97, 10.09, 9.09], [-0.98, 7.74, 9.19], [-2.95, 10.87, 10.3], [-2.95, 8.54, 10.32], [-4.91, 6.21, 11.52], [-2.95, 7.72, 12.46], [-4.91, 4.61, 13.69], [-2.95, 9.32, 14.63], [-4.91, 5.46, 15.8], [-0.98, 7.8, 15.91], [-2.95, 10.89, 16.94], [-2.95, 7.0, 17.04], [-0.98, 9.37, 18.22], [-2.95, 7.85, 19.16], [-4.91, 4.74, 20.39], [-2.95, 6.26, 21.29], [-4.91, 3.93, 22.52], [-0.97, 7.81, 22.55], [-2.95, 10.97, 23.67], [-2.95, 8.63, 23.61], [-4.92, 6.32, 24.85], [-2.96, 7.84, 25.74], [2.95, 4.71, 6.98], [-6.87, 6.04, 8.04], [-4.9, 10.09, 9.09], [-4.91, 7.74, 9.19], [0.98, 4.64, 10.3], [0.98, 2.31, 10.32], [2.95, 6.21, 11.52], [-6.88, 7.72, 12.46], [-4.91, 10.84, 13.69], [0.98, 3.09, 14.63], [2.95, 5.46, 15.8], [-4.91, 7.8, 15.91], [0.98, 4.66, 16.94], [-6.88, 7.0, 17.04], [-4.91, 9.37, 18.22], [0.98, 1.62, 19.16], [2.95, 4.74, 20.39], [-6.88, 6.26, 21.29], [-4.92, 10.15, 22.51], [-4.91, 7.8, 22.54], [0.97, 4.72, 23.66], [0.98, 2.38, 23.58], [2.92, 6.32, 24.83], [0.97, 1.62, 25.71], [-0.98, 4.71, 6.98], [0.99, 6.04, 8.04], [-0.97, 3.86, 9.09], [-0.98, 1.51, 9.19], [-2.95, 4.64, 10.3], [0.98, 8.54, 10.32], [-0.98, 6.21, 11.52], [0.98, 7.72, 12.46], [-0.98, 4.61, 13.69], [-2.95, 3.09, 14.63], [-0.98, 5.46, 15.8], [-0.98, 1.57, 15.91], [-2.95, 4.66, 16.94], [0.98, 7.0, 17.04], [-0.98, 3.14, 18.22], [0.98, 7.85, 19.16], [-0.98, 4.74, 20.39], [0.98, 6.26, 21.29], [-0.99, 3.92, 22.51], [-1.0, 1.57, 22.54], [-2.95, 4.72, 23.66], [-2.94, 2.38, 23.67], [-0.99, 6.32, 24.84], [0.96, 7.81, 25.8], [-4.04, 11.67, 37.82], [0.46, 1.43, 35.38], [-4.04, 11.67, 32.96], [0.36, 1.39, 30.51], [-4.42, 11.57, 28.06], [-1.79, 1.88, 37.82], [-1.23, 4.1, 35.38], [-1.79, 1.88, 32.96], [-1.23, 4.13, 30.76], [-1.84, 2.11, 28.23], [1.02, 3.66, 37.82], [1.58, 5.88, 35.38], [1.02, 3.66, 32.96], [1.36, 5.99, 30.35], [1.06, 3.47, 27.72], [-3.47, 4.55, 37.82], [-2.91, 6.77, 35.38], [-3.48, 4.55, 32.96], [-2.8, 6.84, 30.42], [-4.18, 4.43, 27.6], [-0.67, 6.33, 37.82], [-0.11, 8.55, 35.38], [-0.67, 6.33, 32.96], [-0.22, 8.64, 30.25], [-1.29, 5.32, 27.98], [-5.16, 7.22, 37.82], [-4.6, 9.44, 35.38], [-5.16, 7.22, 32.96], [-4.69, 9.6, 30.61], [-5.24, 7.15, 28.48], [-2.35, 9.0, 37.82], [-5.72, 4.99, 35.38], [-2.35, 9.0, 32.96], [-5.69, 5.02, 30.66], [-2.68, 9.06, 28.11]], "relaxed_positions_A": [[-4.91, 4.71, 6.98], [-2.94, 6.04, 8.04], [-0.97, 10.09, 9.09], [-0.98, 7.74, 9.19], [-2.95, 10.87, 10.3], [-2.95, 8.54, 10.32], [-4.91, 6.21, 11.52], [-2.95, 7.72, 12.46], [-4.91, 4.61, 13.69], [-2.95, 9.32, 14.63], [-4.91, 5.46, 15.8], [-0.98, 7.8, 15.91], [-2.95, 10.89, 16.94], [-2.95, 7.0, 17.04], [-0.98, 9.37, 18.22], [-2.95, 7.85, 19.16], [-4.91, 4.74, 20.39], [-2.95, 6.26, 21.31], [-4.9, 3.93, 22.53], [-0.98, 7.81, 22.54], [-2.95, 10.98, 23.67], [-2.95, 8.64, 23.57], [-4.93, 6.35, 24.88], [-2.96, 7.88, 25.69], [2.95, 4.71, 6.98], [-6.87, 6.04, 8.04], [-4.9, 10.09, 9.09], [-4.91, 7.74, 9.19], [0.98, 4.64, 10.3], [0.98, 2.31, 10.32], [2.95, 6.21, 11.52], [-6.88, 7.72, 12.46], [-4.91, 10.84, 13.69], [0.98, 3.09, 14.63], [2.95, 5.46, 15.8], [-4.91, 7.8, 15.91], [0.98, 4.66, 16.94], [-6.88, 7.0, 17.04], [-4.91, 9.37, 18.22], [0.98, 1.62, 19.16], [2.95, 4.74, 20.39], [-6.88, 6.26, 21.31], [-4.91, 10.16, 22.52], [-4.91, 7.81, 22.52], [0.99, 4.75, 23.67], [0.98, 2.4, 23.55], [2.95, 6.37, 24.86], [0.97, 1.68, 25.69], [-0.98, 4.71, 6.98], [0.99, 6.04, 8.04], [-0.97, 3.86, 9.09], [-0.98, 1.51, 9.19], [-2.95, 4.64, 10.3], [0.98, 8.54, 10.32], [-0.98, 6.21, 11.52], [0.98, 7.72, 12.46], [-0.98, 4.61, 13.69], [-2.95, 3.09, 14.63], [-0.98, 5.46, 15.8], [-0.98, 1.57, 15.91], [-2.95, 4.66, 16.94], [0.98, 7.0, 17.04], [-0.98, 3.14, 18.22], [0.98, 7.85, 19.16], [-0.98, 4.74, 20.39], [0.98, 6.26, 21.31], [-0.98, 3.94, 22.52], [-1.0, 1.59, 22.52], [-2.95, 4.74, 23.66], [-2.95, 2.4, 23.62], [-0.99, 6.34, 24.87], [0.95, 7.86, 25.76], [-4.03, 11.62, 37.93], [0.46, 1.39, 35.5], [-4.03, 11.63, 33.08], [0.46, 1.33, 30.63], [-4.4, 11.65, 28.17], [-1.78, 1.84, 37.93], [-1.22, 4.06, 35.5], [-1.78, 1.84, 33.08], [-1.19, 4.07, 30.86], [-1.86, 2.06, 28.28], [1.02, 3.62, 37.93], [1.58, 5.84, 35.5], [1.02, 3.62, 33.08], [1.45, 6.03, 30.55], [0.96, 3.5, 28.03], [-3.47, 4.51, 37.93], [-2.91, 6.73, 35.5], [-3.47, 4.51, 33.08], [-2.87, 6.85, 30.54], [-4.1, 4.35, 27.63], [-0.66, 6.29, 37.93], [-0.1, 8.51, 35.5], [-0.66, 6.29, 33.08], [-0.3, 8.54, 30.19], [-1.31, 5.51, 28.15], [-5.15, 7.18, 37.93], [-4.59, 9.4, 35.5], [-5.15, 7.18, 33.08], [-4.71, 9.53, 30.66], [-5.28, 7.11, 28.38], [-2.35, 8.96, 37.93], [-5.71, 4.95, 35.5], [-2.35, 8.96, 33.08], [-5.61, 5.0, 30.78], [-2.73, 9.07, 28.12]], "largest_force_eV_per_A": 0.074}, "notes_on_the_results": {"known_limit": "Against measurements of liquid metals on crystals with a gap, this method's works of separation did worse than predicting no change. They are those of ideal, clean faces, and can be many times the measured ones, above all on diamond, SiC and nitrides. ", "warnings": ["The calculated cell of In differs in shape from its measured one by over 5%, so the fit and the strains may not be the real crystal's."]}, "run_times": ["structure search with the learned potential PET-MAD and D3 (107 atoms): 115 s on 16 vCPUs (AMD EPYC).", "r²SCAN+rVV10 potentials and edges of a bulk crystal in our DFT code (16 atoms): 5 s on 16 vCPUs (AMD EPYC).", "HSE06 band edges of a bulk crystal in our DFT code (16 atoms): 10 s on 16 vCPUs (AMD EPYC).", "r²SCAN+rVV10 relaxation of a slab in our DFT code, 3 runs (35 to 107 atoms): 35 to 233 s each on 16 vCPUs (AMD EPYC, Intel Xeon).", "r²SCAN+rVV10 single point of a slab in our DFT code, 3 runs (35 to 107 atoms): 20 to 265 s each on 16 vCPUs (AMD EPYC, Intel Xeon)."]}